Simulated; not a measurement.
{"formula": "C13H13NO", "space_group": "P-1", "property": "orbital make-up of the electronic states", "method": {"name": "r²SCAN+rVV10, with Löwdin's projections of the states", "program": "our DFT code", "known_error": "In our tests on 61 crystals, our DFT code and VASP agreed within 0.05 eV on a centre and 1 point on a share nine times in ten, but another choice of orbitals often changes a share by 10 to 60% of itself, and typically moves a centre by 0.1 eV, or by 0.3 for an early metal's d and 0.7 for a metal's p."}, "notes": ["Our DFT code projects the states on free atoms' orbitals, made orthogonal by Löwdin's method, and our own script averages over energy, so counts and shares are approximate.", "A shell's centre is the mean energy of the middle 80% of its filled states, over all its element's atoms, and its marks are the means around their 10% and 90% points. Its count includes its share of the bonds, so a formally empty shell has one too.", "What a shell has below the lowest energy that is counted, as in the 2s bands of N, O and F, is left out, so its count can be short.", "Energies are from the valence-band top, and states are counted down to −12 eV. A shell may have gaps between its marks, so its centre is a mean and needn't be a level. Weight in a distant band can pull a mark far out, and the centre too.", "The shares of the highest filled and the lowest empty state are means over any states that are degenerate with them. Those within 0.3 eV can differ, since a flatter band nearby can outweigh that state.", "The rest of the states lies in shells that aren't named, such as most elements' outer s, or in no orbital, as between the atoms.", "The remaining notes are on the crystal's structure and ground state.", "In a crystal of molecules, the gap in r²SCAN+rVV10 was typically 35 to 45% narrower than by G₀W₀ in our tests."], "values": {"filled_shells": {"C 2p": {"electrons_per_atom": 2.8, "centre_eV": -4.8, "lower_mark_eV": -9.3, "upper_mark_eV": -1.0}, "H 1s": {"electrons_per_atom": 0.6, "centre_eV": -5.9, "lower_mark_eV": -9.7, "upper_mark_eV": -3.1}, "O 2p": {"electrons_per_atom": 4.7, "centre_eV": -4.88, "lower_mark_eV": -9.4, "upper_mark_eV": -1.3}, "N 2p": {"electrons_per_atom": 3.6, "centre_eV": -5.31, "lower_mark_eV": -9.4, "upper_mark_eV": -0.5}}, "shares_within_0.3_eV_of_the_valence_band_top_percent": {"C 2p": 65, "N 2p": 22, "O 2p": 7, "H 1s": 4, "the rest": 2}, "shares_within_0.3_eV_of_the_conduction_band_bottom_percent": {"C 2p": 88, "H 1s": 3, "N 2p": 1, "the rest": 9}, "shares_of_the_highest_filled_state_percent": {"C 2p": 63, "N 2p": 25, "O 2p": 6, "H 1s": 4, "the rest": 2}, "shares_of_the_lowest_empty_state_percent": {"C 2p": 88, "H 1s": 3, "the rest": 9}}, "structure": {"cell": {"a": 5.473, "b": 7.664, "c": 11.616, "alpha": 92, "beta": 92.27, "gamma": 90.78}, "sites": [["C", "2i", 0.0347, 0.2599, 0.4495], ["C", "2i", 0.0809, 0.7264, 0.787], ["C", "2i", 0.1283, 0.3595, 0.261], ["C", "2i", 0.1707, 0.8275, 0.5987], ["C", "2i", 0.1846, 0.3523, 0.3781], ["C", "2i", 0.2295, 0.8218, 0.7162], ["C", "2i", 0.2232, 0.8729, 0.1651], ["C", "2i", 0.2644, 0.8528, 0.2826], ["C", "2i", 0.33, 0.8245, 0.9583], ["C", "2i", 0.3721, 0.7946, 0.0843], ["C", "2i", 0.388, 0.3264, 0.7584], ["C", "2i", 0.4327, 0.3071, 0.8765], ["C", "2i", 0.4603, 0.753, 0.3202], ["H", "2i", -0.0116, 0.7024, 0.9532], ["H", "2i", 0.0772, 0.2563, 0.5412], ["H", "2i", 0.0727, 0.9527, 0.1352], ["H", "2i", 0.1472, 0.9177, 0.3432], ["H", "2i", 0.2436, 0.4342, 0.2061], ["H", "2i", 0.2268, 0.4975, 0.9291], ["H", "2i", 0.2873, 0.9036, 0.5454], ["H", "2i", 0.2332, 0.4027, 0.7294], ["H", "2i", 0.2801, 0.9613, 0.9462], ["H", "2i", 0.3469, 0.4206, 0.4136], ["H", "2i", 0.3905, 0.892, 0.7507], ["H", "2i", 0.4989, 0.8028, 0.9134], ["H", "2i", 0.4964, 0.7375, 0.4117], ["O", "2i", 0.2867, 0.3813, 0.9558], ["N", "2i", 0.1407, 0.7066, 0.9052]], "relaxed_in": "r²SCAN+rVV10", "starting_structure": "a measured one from the Crystallography Open Database"}, "ground_state": {"method": "r²SCAN+rVV10", "program": "our DFT code", "energy_above_hull_meV_per_atom": 158, "magnetic_order": "none"}, "notes_on_the_results": {"notes": ["The remaining notes are on the crystal's structure and ground state.", "Its volume ends 7% smaller than in the measured structure from which it began. The calculation leaves out thermal and zero-point expansion."]}, "run_times": {"this_property": ["Our DFT code, r²SCAN+rVV10 single point with density of states (56 atoms, 60 k-points, 400-point k-mesh for the density of states): 90 s on 16 vCPUs (AMD EPYC)."]}}